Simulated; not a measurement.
{"formula": "AuSc3O6", "space_group": "P-1", "property": "band gap", "method": {"name": "HSE06, without phonons or spin–orbit coupling, but for the values that name the coupling", "program": "dft", "known_error": "In our one test on a compound with trivalent Cu, Ag or Au, the mixed-valent AgO, HSE06's gap was a few tenths of an eV narrower than the measured one, though it often overstates other metals' gaps between d levels."}, "notes": ["If this gap lies between the filled and the empty d levels of Au, excitations within that shell can absorb light far below it.", "The change that spin–orbit coupling makes to the gap is from HSE06 made self-consistent with it.", "Coordinates of k are in the reciprocal axes of the conventional cell."], "values": {"band_gap_eV": 3.49, "gap_type": "indirect", "valence_top_at": "zone-boundary point k = (0.5, 0.5, 0.5)", "conduction_bottom_at": "zone-boundary point k = (0, 0.5, 0)", "least_direct_gap_eV": 3.63, "least_direct_gap_at": "zone-boundary point k = (0, 0.5, 0)", "band_gap_with_spin_orbit_eV": 3.53, "least_direct_gap_with_spin_orbit_eV": 3.7}, "structure": {"cell": {"a": 3.272, "b": 5.285, "c": 6.785, "alpha": 88.46, "beta": 77.81, "gamma": 89}, "sites": [["Au", "1a", 0, 0, 0], ["Sc", "1b", 0, 0, 0.5], ["Sc", "2i", 0.386, 0.5292, 0.758], ["O", "2i", 0.1228, 0.1981, 0.2253], ["O", "2i", 0.1732, 0.6672, 0.1032], ["O", "2i", 0.4717, 0.2552, 0.5413]], "relaxed_in": "r²SCAN", "starting_structure": "a calculated one, made by putting other elements into a structure from the Materials Project or the Crystallography Open Database and relaxing it with the learned potential PET-OMat"}, "ground_state": {"method": "r²SCAN", "program": "dft", "energy_above_hull_meV_per_atom": 20, "band_gap_eV": 2.21, "band_gap_with_spin_orbit_eV": 2.23, "magnetic_order": "none"}, "notes_on_the_results": {"notes": ["In hindsight, the test on AgO probably shows no error of HSE06's."]}, "run_times": {"this_property": ["HSE06 single point with band energies, 2 runs (10 atoms): 11 s (36 k-points, bands at 2 k-points) and 14 s (84 k-points, bands at 7 k-points) on 16 vCPUs (AMD EPYC).", "HSE06+SOC single point with band energies (10 atoms, 36 k-points, bands at 2 k-points): 57 s on 16 vCPUs (AMD EPYC).", "Together these used 22 vCPU-minutes."]}}